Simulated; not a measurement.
{"formula": "C4H10Cu2I2N2", "space_group": "C2/c", "property": "spin–orbit splittings at the band edges", "method": {"name": "r²SCAN with spin–orbit coupling", "program": "dft", "known_error": "In our tests on 11 semiconductors with no atom heavier than tellurium, r²SCAN's split-off energies were typically 5% under the measured ones (in Carrier and Wei, arXiv:cond-mat/0403409), while its gaps are usually too narrow, and its spin splittings have had only one test against measurement (Sakano et al., arXiv:1205.3005)."}, "notes": ["The bands, and so the gap, were made self-consistent with spin–orbit coupling, with no atom moved.", "The crystal has an inversion, which with time reversal keeps every level twofold, so no band's spins are split.", "The remaining notes are on the crystal's structure and ground state.", "r²SCAN binds monovalent Cu in halides too weakly against divalent Cu and the metal, by 0.3 to 0.5 eV for each Cu atom in our tests against measurement. So it makes the real CuCl, CuBr and CuI unstable, and halides with less Cu too stable.", "r²SCAN+rVV10 puts Cu's and Ag's filled d levels too high, so such a compound's gap is typically 0.6 to 1.1 eV too narrow, and can close."], "caution": "The crystal's structure or ground state is in some doubt; see the notes after the results.", "values": {"r²SCAN_gap_without_the_coupling_eV": 2.59, "r²SCAN_gap_with_the_coupling_eV": 2.58, "valence_top_at": "Γ", "conduction_bottom_at": "Γ", "valence_spin_splitting_meV": 0, "valence_spin_splitting_coefficient_α_eV_Å": 0, "conduction_spin_splitting_meV": 0, "conduction_spin_splitting_coefficient_α_eV_Å": 0}, "structure": {"cell": {"a": 8.979, "b": 15.137, "c": 6.935, "beta": 104.13}, "sites": [["N", "8f", 0.1661, 0.1661, 0.4924], ["H", "8f", -0.0224, 0.248, 0.4941], ["H", "8f", 0.1202, 0.3914, 0.5018], ["H", "8f", 0.1331, 0.2559, 0.7051], ["H", "8f", 0.1292, 0.3283, 0.291], ["H", "8f", 0.133, 0.1563, 0.3421], ["Cu", "8f", 0.078, 0.0588, 0.6179], ["C", "8f", 0.1029, 0.2507, 0.5426], ["C", "8f", 0.1646, 0.3303, 0.4535], ["I", "8f", 0.2192, 0.0786, 1.0023]], "relaxed_in": "r²SCAN+rVV10", "starting_structure": "a measured one from the Crystallography Open Database"}, "ground_state": {"method": "r²SCAN+rVV10", "program": "dft", "energy_above_hull_meV_per_atom": 152, "magnetic_order": "none"}, "notes_on_the_results": {"notes": ["Without the coupling, neither edge is a threefold level that lies clear of the other bands, so no split-off energy is given.", "The remaining notes are on the crystal's structure and ground state.", "Its volume ends 6% smaller than in the measured structure from which it began."]}, "run_times": {"this_property": ["r²SCAN single point (40 atoms, 24 k-points): 16 s on 4 vCPUs (AMD EPYC).", "r²SCAN single point (40 atoms, 96 k-points): 18 s on 16 vCPUs (AMD EPYC).", "r²SCAN single point with band energies, 2 runs (40 atoms, 24 k-points): 9 s (bands at 11 k-points) and 23 s (bands at 72 k-points) on 16 vCPUs (AMD EPYC).", "r²SCAN+SOC single point with band energies (40 atoms, 24 k-points, with a search for the band edges over many further k-points): 29 s on 16 vCPUs (AMD EPYC).", "Together these used 22 vCPU-minutes."]}}